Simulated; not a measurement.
{"formula": "La2Zr3Ge4", "space_group": "P2_1/c", "property": "relaxed structure and formation energy", "method": {"name": "r²SCAN", "program": "dft", "known_error": "On alloys and other crystals with few anions or none in our tests, it missed measured formation enthalpies by 0.05 eV per atom and volumes by 1.5% on average. Its competing phases and elements may have used any of our builds. Put on one zero, their energies agreed within 0.13 meV per atom in nine of ten, but about one magnetic run in fifty ended in another state."}, "notes": ["A learned potential took the relaxation's first steps, and DFT finished it. No distortion of lower symmetry was looked for, except any that an order of spins or orbitals brings, so the crystal may be unstable against one.", "The hull is built from a list of measured and predicted phases of these elements, in the same method. Most of those were relaxed by a learned potential and then loosely by DFT, which in a few left the potential's cell as it was.", "In our tests the cohesive energies of 22 transition metals missed by 0.4 eV per atom on average, and a compound carries its elements' errors in proportion.", "The states at the Fermi level are averaged over about 0.1 eV.", "A label such as Zr1 counts that element's sites, in the structure's order.", "Our list of phases has no other structure of this formula, so none was compared."], "caution": "Some of these results are doubtful; see the notes after them.", "structure": {"cell": {"a": 7.602, "b": 7.606, "c": 7.445, "beta": 109.39}, "sites": [["La", "4e", 0.3132, 0.169, 0.4347], ["Zr", "2a", 0, 0, 0], ["Zr", "4e", 0.2434, 0.6697, 0.2492], ["Ge", "4e", 0.0045, 0.133, 0.6366], ["Ge", "4e", 0.4094, 0.5419, 0.6338]], "relaxed_in": "r²SCAN", "before_relaxation": {"source": "a calculated one from the Alexandria database", "space_group": "P2_1/c", "cell": {"a": 7.605, "b": 7.608, "c": 7.451, "beta": 109.15}, "sites": [["La", "4e", 0.3134, 0.1686, 0.4342], ["Zr", "2a", 0, 0, 0], ["Zr", "4e", 0.244, 0.6706, 0.2487], ["Ge", "4e", 0.0058, 0.133, 0.6369], ["Ge", "4e", 0.4106, 0.5405, 0.6329]]}}, "values": {"formation_energy_eV_per_atom": -0.937, "energy_above_hull_meV_per_atom": 3, "cohesive_energy_eV_per_atom": 5.43, "band_gap_eV": 0.0, "states_at_fermi_level_per_eV_per_atom": 0.61, "unenhanced_sommerfeld_coefficient_mJ_per_K2_per_mol_of_atoms": 1.43, "density_g_per_cm3": 6.89, "volume_Å3_per_atom": 22.56, "magnetic_order": "ferromagnetic", "kind_of_order_is_decided_in_this_method": true, "net_moment_μB_per_formula_unit": 0.94, "dimensions_of_bonding": 3, "is_polar": false, "nearest_neighbours_Å": {"Zr–Ge": 2.76, "La–Ge": 3.04}, "neighbours": {"La": "7 Ge at 3.04 to 3.35 Å, 4 Zr at 3.56 to 3.64 Å and 3 La (1 at 3.71 and 2 at 3.92 Å)", "Zr1": "6 Ge (2 at 2.90, 2 at 2.95 and 2 at 2.97 Å), 4 Zr at 3.30 Å and 4 La (2 at 3.56 and 2 at 3.61 Å)", "Zr2": "6 Ge at 2.76 to 2.96 Å, 2 Zr at 3.30 Å and 2 La at 3.62 and 3.64 Å", "Ge1": "5 Zr at 2.76 to 2.97 Å, 1 Ge at 2.85 Å and 3 La (1 at 3.04, 1 at 3.19 and 1 at 3.25 Å)", "Ge2": "4 Zr at 2.80 to 2.96 Å, 1 Ge at 2.85 Å and 4 La at 3.04 to 3.35 Å"}, "lowest_mixture_of_other_formulas": [{"formula": "Zr5Ge4", "space_group": "P4_12_12", "share_of_atoms": 0.6, "formation_energy_eV_per_atom": -0.921, "structure_is_from": "the Materials Project"}, {"formula": "La4Ge3", "space_group": "I-43d", "share_of_atoms": 0.311, "formation_energy_eV_per_atom": -0.974, "structure_is_by_analogy": true}, {"formula": "LaGe", "space_group": "Cmcm", "share_of_atoms": 0.089, "formation_energy_eV_per_atom": -0.942, "structure_is_from": "the Materials Project"}], "energy_above_that_mixture_meV_per_atom": 3}, "notes_on_the_results": {"notes": ["The formation energy is relative to double hcp La, ω-Zr (lower in r²SCAN than its usual form) and diamond Ge.", "The relaxed crystal is itself among the listed phases, one from Alexandria.", "DFT often gives a metal weak moments that the real one lacks, so this one's may not be real."]}, "run_times": {"relaxation_and_ground_state": ["The learned potential PET-MAD, first guess at the structure, which DFT may not use (18 atoms): 14 s on 4 vCPUs (AMD EPYC).", "r²SCAN single point (18 atoms, 3×3×3 k-mesh, spin-polarised): 44 s on 4 vCPUs (AMD EPYC).", "r²SCAN single point, 14 runs: from 10 s (18 atoms, 90 k-points, light settings) to 2.4 min (36 atoms, 45 k-points, spin-polarised, light settings) on 16 vCPUs (AMD EPYC), summing to 13 min.", "r²SCAN relaxation, 2 runs (18 atoms, 6 steps): 46 s (240 k-points) and 97 s (90 k-points, spin-polarised) on 16 vCPUs (AMD EPYC).", "r²SCAN single point with band energies (18 atoms, 240 k-points, bands at 201 k-points, spin-polarised): 2.5 min on 16 vCPUs (AMD EPYC).", "Together these used 5.0 vCPU-hours."]}}